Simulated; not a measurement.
{"formula": "Na3AlP2", "space_group": "Ibam", "property": "refractive index and optical absorption", "method": {"name": "r²SCAN by independent particles, moved to HSE06's gap, without excitons, local fields, phonons or spin–orbit coupling", "program": "dft", "known_error": "In our tests on 54 crystals with direct gaps over 1.2 eV, it missed the refractive index measured below the gap by 3% on average, while Abbe numbers were about a quarter too high, and absorption near the edge was often only half the measured."}, "notes": ["The onsets share the error of HSE06's gap. In our tests on 150 semiconductors to which it gave 1 to 4 eV, HSE06 missed the measured gap by 0.3 eV on average, and was up to about 1 eV too narrow in ionic ones.", "The remaining notes are on the crystal's structure and ground state.", "The gap in r²SCAN is typically 20 to 30% too narrow, by our tests."], "structure": {"cell": {"a": 6.758, "b": 13.198, "c": 6.003}, "sites": [["Na", "4a", 0, 0, 0.25], ["Na", "8j", 0.1881, 0.3091, 0], ["Al", "4b", 0.5, 0, 0.25], ["P", "8j", 0.1975, 0.6013, 0]], "relaxed_in": "r²SCAN", "starting_structure": "a measured one from the Crystallography Open Database"}, "values": {"refractive_index_at_long_wavelengths": 2.48, "electronic_permittivity": 6.15, "refractive_index_at_589_nm": 2.79, "refractive_index_at_589_nm_by_polarisation": {"along a": 2.74, "along b": 2.77, "along c": 2.87}, "birefringence_at_long_wavelengths": 0.109, "birefringence_at_589_nm": 0.133, "abbe_number": null, "onset_of_direct_absorption_at_1_per_μm_eV": 2.44, "onset_above_band_gap_eV": 0.25, "onset_of_direct_absorption_at_10_per_μm_eV": 2.83, "direct_absorption_at_589_nm_per_μm": 0, "efficiency_of_an_ideal_solar_cell_0.5_μm_thick_by_direct_absorption_percent": 12.7}, "ground_state": {"method": "r²SCAN", "program": "dft", "energy_above_hull_meV_per_atom": 0, "magnetic_order": "none"}, "notes_on_the_results": {"notes": ["Every transition is moved up by 0.17 eV, which makes the least direct gap 2.34 eV, as in HSE06. The band gap in HSE06 is 2.19 eV, and without phonons nothing is absorbed between the two.", "The transition across r²SCAN's least direct gap, at Γ, is allowed: its Kane energy 2|p|²/m is 2.88 eV, as a mean over polarisations (0.00 along a, 0.00 along b and 8.6 along c).", "Some polarisation reaches 1 per μm at 2.34 eV, and at 2.54 eV all of them do, a spread of 0.20 eV. By axis, it is first reached at 2.49 eV along a, 2.54 eV along b and 2.34 eV along c.", "Up to 9 eV, the mean ε₂, smoothed, has a peak of 12 at 4.7 eV.", "The mean index rises by 0.3980 from 656 to 486 nm, for an Abbe number of 4.5, which doesn't count, since the crystal absorbs at or near those wavelengths.", "Sunlight (AM1.5G) offers 10.8 mA/cm² above the band gap of 2.19 eV, of which a film 500 nm thick on a mirror, with no reflection at its front, absorbs 7.4 by direct transitions. With only the radiative loss of a perfect absorber with that gap, a film's efficiency would be 12.7%."]}, "run_times": {"this_property": ["HSE06 single point with band energies (12 atoms, 32 k-points, bands at 6 k-points): 27 s on 16 vCPUs (AMD EPYC).", "r²SCAN single point with independent-particle optics, 2 runs (12 atoms, 72 k-points): 11 s (1 k-point for the optics, 21 empty bands) and 2.1 min (51 empty bands) on 4 vCPUs (AMD EPYC).", "Together these used 16 vCPU-minutes."]}}